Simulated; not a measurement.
{"formula": "Al2O3", "space_group": "R-3c", "property": "a dopant's or impurity's charge states, levels and formation energy", "of": {"defect": "Ag on Al's site"}, "series": ["Guests on Al's site in Al2O3 (R-3c)", "Ag on Al's site in different crystals"], "results": {"r²SCAN": {"method": {"name": "r²SCAN supercell at one k-point, searched from several starting structures in PBEsol, with more supplied afterwards, corrected for its size, and set against HSE06's band edges, with the energies of the states that are stable or nearly so from a larger supercell of 190 atoms", "program": "VASP 6.6.1 for the supercells and the alignment of the band edges, and our DFT code for the host's permittivities, gap in HSE06 and competing phases, with our own scripts for the search, the relaxations and the size correction", "known_error": "As it's run here, against 33 measured levels of 4d and 5d metals on a site (21 in Si or Ge), this method was 0.18 eV off on average, or 14% of the gap (35% at worst), and mostly too high, where guessing mid-gap is 26% off. Any that it didn't find in the gap (5) count as at its edge. That passed our mark. The tests of the method as it's run here weren't blind: the calculation, and our rules for which values count, were refined after results on those cases had been seen, though nothing was fitted to them. Formation energies were checked only for 8 interstitial 3d metals in Si, and were 0.43 eV (16%) from measured ones on average, and mostly too low.", "formation_energies": "They are VASP's, all lowered by 0.13 eV, which is our DFT code's difference from it on single points at a charge of −2, each with its own elements. That is because VASP's PAW files here are lighter."}, "values": {"host_band_gap_in_HSE06_eV": 8.11, "stable_charges": [2, 1, 0, -1, -2], "transition_levels": [{"charges": "+2/+1", "above_valence_band_eV": 1.17, "below_conduction_band_eV": 6.94}, {"charges": "+1/0", "above_valence_band_eV": 1.78, "below_conduction_band_eV": 6.33}, {"charges": "0/-1", "above_valence_band_eV": 3.29, "below_conduction_band_eV": 4.82}, {"charges": "-1/-2", "above_valence_band_eV": 4.05, "below_conduction_band_eV": 4.06}], "formation_energy_with_fermi_level_at_valence_band_top_eV": {"+2": 0.4, "+1": 1.57, "0": 3.35, "-1": 6.64, "-2": 10.7}, "formation_energy_with_fermi_level_in_mid_gap_eV": 2.59, "growth_for_these_energies": {"favours_the_defect": "most", "chemical_potentials_from_elements_at_0_K_eV": {"Ag": 0.0, "Al": -6.62}, "in_equilibrium_with": ["elemental Ag", "O₂ gas at 1000 K and 1 bar"]}, "unpaired_electrons": {"+2": 0, "+1": 1, "0": 2, "-1": 1, "-2": 0}, "capture_of_a_carrier": {"charge_before": -1, "captures": "electron", "zero_phonon_line_eV": 4.06, "relaxation_energy_eV": 1.37, "mean_phonon_energy_meV": 76, "huang_rhys_factor": 18.0, "classical_barrier_to_nonradiative_capture_eV": 1.32, "emission_peak_if_radiative_eV": 2.69, "emission_width_at_300_K_eV": 0.8}}, "bader_charges": {"method": "Bader's partition of r²SCAN's density in our DFT code, on VASP's structures and spins, in units of e. They are usually much smaller than formal charges.", "by_the_cell's_charge": {"+2": {"guest": 1.54, "atom_that_it_replaces": 2.6, "nearest_neighbours": [{"element": "O", "count": 6, "mean_charge": -1.34, "in_the_perfect_crystal": -1.73}]}, "+1": {"guest": 1.41, "atom_that_it_replaces": 2.6, "nearest_neighbours": [{"element": "O", "count": 6, "mean_charge": -1.43, "in_the_perfect_crystal": -1.73}]}, "0": {"guest": 1.24, "atom_that_it_replaces": 2.6, "nearest_neighbours": [{"element": "O", "count": 6, "mean_charge": -1.52, "in_the_perfect_crystal": -1.73}]}, "−1": {"guest": 1.0, "atom_that_it_replaces": 2.6, "nearest_neighbours": [{"element": "O", "count": 6, "mean_charge": -1.61, "in_the_perfect_crystal": -1.73}]}, "−2": {"guest": 0.6, "atom_that_it_replaces": 2.6, "nearest_neighbours": [{"element": "O", "count": 6, "mean_charge": -1.68, "in_the_perfect_crystal": -1.73}]}}}, "second_code": {"method": "Our DFT code repeated the stable states in r²SCAN as single points on VASP's structures and spins, with its own PAW files and its own energies of the elements. It then searched each for a lower electronic state, with the spin free and the atoms held. The structures, the band edges, any change in a larger supercell and any hydrogen-like estimate are taken from the first calculation, so those aren't checked.", "levels_above_valence_band": {"(+2/+1)": {"VASP_eV": 1.17, "dft_eV": 1.2, "difference_as_percent_of_the_gap": 0.4}, "(+1/0)": {"VASP_eV": 1.78, "dft_eV": 1.8, "difference_as_percent_of_the_gap": 0.2}, "(0/−1)": {"VASP_eV": 3.29, "dft_eV": 3.28, "difference_as_percent_of_the_gap": -0.2}, "(−1/−2)": {"VASP_eV": 4.05, "dft_eV": 4.01, "difference_as_percent_of_the_gap": -0.5}}, "formation_energy_from_the_elements_in_mid_gap": {"VASP_eV": 9.33, "dft_eV": 9.21, "difference_as_percent": -1.4}, "search_by_charge": {"+2": "It found no state more than 0.05 eV lower.", "+1": "It found no state more than 0.05 eV lower.", "0": "It found no state more than 0.05 eV lower.", "−1": "It found no state more than 0.05 eV lower.", "−2": "It found no state more than 0.05 eV lower."}}, "g0w0": {"method": "Our DFT code ran G₀W₀ from r²SCAN, without spin–orbit coupling, on the host's own cell, with a k-mesh of 3×3×3, and on the defect's closed shells, with the supercell's 80 sites and one k-point. A closed shell's quasiparticle gives the level with the atoms held, and our own code corrects that for the cell's size, taking its charge as a point. VASP's energy of the relaxation that follows is added where an electron leaves, and subtracted where one arrives. A level that takes several electrons at once is the mean of its steps. These levels weren't converged in the cell's size or checked against measurements, and a d or f level can depend strongly on the functional from which G₀W₀ starts.", "host's_gap_eV": 9.68, "levels": {"(+2/+1)": {"r²SCAN's_level_as_percent_of_HSE06's_gap": 14, "G₀W₀'s_level_above_its_valence_band_eV": 1.46, "as_percent_of_its_gap": 15, "steps": [{"from_charge": 2, "to_charge": 1, "G₀W₀'s_level_with_the_atoms_held_eV": 2.28, "r²SCAN's_relaxation_energy_eV": 0.87, "change_in_a_larger_supercell_eV": 0.06}]}, "(−1/−2)": {"r²SCAN's_level_as_percent_of_HSE06's_gap": 50, "G₀W₀'s_level_above_its_valence_band_eV": 4.38, "as_percent_of_its_gap": 45, "steps": [{"from_charge": -2, "to_charge": -1, "G₀W₀'s_level_with_the_atoms_held_eV": 3.24, "r²SCAN's_relaxation_energy_eV": 1.31, "change_in_a_larger_supercell_eV": -0.18}]}}}}, "HSE06": {"method": {"name": "HSE06 supercell at one k-point, with the atoms relaxed from where r²SCAN left them after a search in PBEsol, and from the structures that were supplied afterwards, and corrected for its size, with r²SCAN's changes of energy in a larger supercell of 190 atoms", "program": "Our DFT code, after the semilocal runs in VASP 6.6.1, with our own scripts for the search, the relaxations and the size correction", "known_error": "As it's run here, against 33 measured levels of 4d and 5d metals on a site (21 in Si or Ge), this method was 0.12 eV off on average, or 10% of the gap (32% at worst), and mostly too high, where guessing mid-gap is 26% off. Any that it didn't find in the gap (6) count as at its edge. That passed our mark. The tests of the method as it's run here weren't blind: the calculation, and our rules for which values count, were refined after results on those cases had been seen, though nothing was fitted to them."}, "values": {"host_band_gap_eV": 8.12, "stable_charges": [2, 1, 0, -1, -2], "transition_levels": [{"charges": "+2/+1", "above_valence_band_eV": 0.81, "below_conduction_band_eV": 7.31}, {"charges": "+1/0", "above_valence_band_eV": 1.39, "below_conduction_band_eV": 6.73}, {"charges": "0/-1", "above_valence_band_eV": 2.9, "below_conduction_band_eV": 5.22}, {"charges": "-1/-2", "above_valence_band_eV": 3.72, "below_conduction_band_eV": 4.4}], "capture_of_a_carrier": {"charge_before": -1, "captures": "electron", "zero_phonon_line_eV": 4.4, "relaxation_energy_eV": 1.48, "mean_phonon_energy_meV": 78, "huang_rhys_factor": 19.0, "classical_barrier_to_nonradiative_capture_eV": 1.45, "emission_peak_if_radiative_eV": 2.92, "emission_width_at_300_K_eV": 0.84}}, "second_code": {"method": "For a random sample, VASP repeated this study in HSE06 with its own PAW files, from the same structures of r²SCAN's and those that were supplied, which it relaxed. It shares the host's gap, the step from the supercell's k-point to the valence-band top, the permittivity and r²SCAN's changes in a larger supercell. It tried only the spins that those structures had, and made no search for a lower state.", "levels_above_valence_band": {"(+2/+1)": {"dft_eV": 0.81, "VASP_eV": 0.78, "difference_as_percent_of_the_gap": -0.3}, "(+1/0)": {"dft_eV": 1.39, "VASP_eV": 1.37, "difference_as_percent_of_the_gap": -0.2}, "(0/−1)": {"dft_eV": 2.9, "VASP_eV": 2.9, "difference_as_percent_of_the_gap": 0.0}, "(−1/−2)": {"dft_eV": 3.72, "VASP_eV": 3.74, "difference_as_percent_of_the_gap": 0.3}}, "formation_energy_from_the_elements_in_mid_gap": {"dft_eV": 8.94, "VASP_eV": 8.96, "difference_as_percent": 0.3}}}, "DD-RSH-CAM": {"method": {"name": "DD-RSH-CAM supercell at one k-point, with the atoms relaxed from where r²SCAN left them after a search in PBEsol, and from the structures that were supplied afterwards, and corrected for its size, with r²SCAN's changes of energy in a larger supercell of 190 atoms", "program": "Our DFT code, after the semilocal runs in VASP 6.6.1, with our own scripts for the search, the relaxations and the size correction", "known_error": "As it's run here, against 31 measured levels of 4d and 5d metals on a site (21 in Si or Ge), this method was 0.17 eV off on average, or 13% of the gap (32% at worst), and mostly too high, where guessing mid-gap is 25% off. Any that it didn't find in the gap (6) count as at its edge. That passed our mark. It gave no value for 2 more. The tests of the method as it's run here weren't blind: the calculation, and our rules for which values count, were refined after results on those cases had been seen, though nothing was fitted to them."}, "values": {"host_band_gap_eV": 9.99, "stable_charges": [2, 1, 0, -1, -2], "transition_levels": [{"charges": "+2/+1", "above_valence_band_eV": 1.62, "below_conduction_band_eV": 8.37}, {"charges": "+1/0", "above_valence_band_eV": 2.05, "below_conduction_band_eV": 7.94}, {"charges": "0/-1", "above_valence_band_eV": 3.85, "below_conduction_band_eV": 6.14}, {"charges": "-1/-2", "above_valence_band_eV": 4.82, "below_conduction_band_eV": 5.17}], "capture_of_a_carrier": {"charge_before": -1, "captures": "electron", "zero_phonon_line_eV": 5.17, "relaxation_energy_eV": 1.54, "mean_phonon_energy_meV": 79, "huang_rhys_factor": 19.6, "classical_barrier_to_nonradiative_capture_eV": 2.13, "emission_peak_if_radiative_eV": 3.62, "emission_width_at_300_K_eV": 0.86}}, "second_code": {"method": "For a random sample, VASP repeated this study in DD-RSH-CAM with its own PAW files, from the same structures of r²SCAN's and those that were supplied, which it relaxed. It shares the host's gap, the step from the supercell's k-point to the valence-band top, the permittivity and r²SCAN's changes in a larger supercell. It tried only the spins that those structures had, and made no search for a lower state.", "levels_above_valence_band": {"(+2/+1)": {"dft_eV": 1.62, "VASP_eV": 1.55, "difference_as_percent_of_the_gap": -0.7}, "(+1/0)": {"dft_eV": 2.05, "VASP_eV": 2.01, "difference_as_percent_of_the_gap": -0.4}, "(0/−1)": {"dft_eV": 3.85, "VASP_eV": 3.81, "difference_as_percent_of_the_gap": -0.4}, "(−1/−2)": {"dft_eV": 4.82, "VASP_eV": 4.79, "difference_as_percent_of_the_gap": -0.4}}, "differences": "The charges that come out stable in the supercell, before any doubt of them, are +2, +1, 0, −1, −2 in our DFT code, but +2, +1, 0, −1, −2, −4 in VASP."}}}, "agreement": "The functionals r²SCAN, HSE06 and DD-RSH-CAM agree that this defect can turn positive (a donor level) or negative (an acceptor level), and that it is stable at a charge of +2, +1, 0, −1 and −2. A level counts here however deep it is, and needn't dope the crystal. Of the levels that can be compared, (+2/+1) differs most: r²SCAN, HSE06 and DD-RSH-CAM put it 14%, 10% and 16% of the way up their gaps, and differ by 6% of the gap. These results aren't independent: they share the structures that were supplied, the hybrids otherwise start from r²SCAN's structures and spins, or from each other's, and try no other charge, and r²SCAN takes HSE06's band edges.", "formation_energy_from_the_elements_in_mid_gap": {"about": "The guest comes from its element at 0 K, and any atom that it replaces returns to its own, so no compound limits their chemical potentials. The Fermi level is in the middle of HSE06's gap, and each method has its own lowest charge there. The elements have r²SCAN's structures and magnetic orders in each method, but for weak moments and moves worth under 0.05 eV, and any change that r²SCAN found in a larger supercell is added in each. Unless it's noted otherwise, the r²SCAN and rev-vdW-DF2 values are VASP's, shifted by our DFT code's difference from it on single points in r²SCAN. The HSE06 value comes from the same code and supercells as its levels, with no dispersion forces. The rev-vdW-DF2 value comes from single points in VASP on r²SCAN's structures and spins, at each charge within 0.5 eV of the lowest in r²SCAN. HSE06's and rev-vdW-DF2's formation energies haven't been checked against measurements.", "r²SCAN": {"program": "VASP, shifted towards our DFT code", "charge": -2, "energy_eV": 9.21}, "HSE06": {"program": "our DFT code", "charge": -2, "energy_eV": 8.94, "by_charge_with_fermi_level_at_valence_band_top_eV": {"+2": 8.24, "+1": 9.05, "0": 10.44, "−1": 13.34, "−2": 17.06}}, "rev-vdW-DF2": {"program": "VASP, shifted towards our DFT code", "charge": -2, "energy_eV": 9.1}, "agreement": {"on_the_sign": "they agree", "spread_eV": 0.27, "spread_as_percent_of_the_mean_size": 3}}, "explaining_quantities": {"about": "These are for the first supercell, and the charges that came out stable, except those whose energy is only an estimate. Each functional relaxes from the last one's structure, and stops once it's predicted to gain under 8 meV more (16 in r²SCAN, after its first step), so distances may be a few hundredths of an Å off its own minimum, or still the last one's. One k-point can split bonds that should be equal, by as much as 6% for a soft centre in a narrow gap, and so a splitting of that size doesn't show a real distortion. A guest's move off its site may be false too. Orbitals are Kohn–Sham ones at the supercell's one k-point, which misses the band edges, and count from that functional's own valence-band top with no correction for the cell's charge, so they aren't transition levels. The nearest atoms needn't all be bonded.", "host_band_edges_on_r²SCAN's_structure_with_the_mean_potentials_aligned": {"r²SCAN": {"valence_band_top_eV": 0.0, "conduction_band_bottom_eV": 7.15}, "HSE06": {"valence_band_top_eV": -0.88, "conduction_band_bottom_eV": 7.23}}, "host_static_permittivity_in_r²SCAN_principal_values": [9.4, 9.4, 11.4], "r²SCAN": {"moments_and_shares": "within VASP's atomic spheres", "nearest_atoms_of_the_replaced_atom_Å": {"O": [1.86, 1.86, 1.86, 1.97, 1.97, 1.97]}, "by_charge": {"+2": {"no_atom_moved_in_this_functional": true, "nearest_atoms_Å": {"O": [1.98, 1.98, 1.98, 2.01, 2.01, 2.02]}, "guest_off_its_site_Å": 0.07, "largest_move_of_a_host_atom_Å": 0.14, "the_cell's_moment_μB": 0, "highest_filled_orbital": {"eV": -0.22, "percent_on_the_guest": 0}, "lowest_empty_orbital": {"eV": 0.86, "percent_on_the_guest": 36}}, "+1": {"no_atom_moved_in_this_functional": true, "nearest_atoms_Å": {"O": [1.96, 2.01, 2.01, 2.05, 2.07, 2.12]}, "guest_off_its_site_Å": 0.02, "largest_move_of_a_host_atom_Å": 0.19, "the_cell's_moment_μB": 1, "moment_on_the_guest_μB": 0.33, "highest_filled_orbital": {"eV": 0.78, "percent_on_the_guest": 34}, "lowest_empty_orbital": {"eV": 1.18, "percent_on_the_guest": 38}}, "0": {"no_atom_moved_in_this_functional": true, "nearest_atoms_Å": {"O": [2.04, 2.04, 2.04, 2.15, 2.15, 2.16]}, "guest_off_its_site_Å": 0.06, "largest_move_of_a_host_atom_Å": 0.22, "the_cell's_moment_μB": 2, "moment_on_the_guest_μB": 0.77, "highest_filled_orbital": {"eV": 1.07, "percent_on_the_guest": 36}, "lowest_empty_orbital": {"eV": 2.23, "percent_on_the_guest": 47}}, "-1": {"no_atom_moved_in_this_functional": true, "nearest_atoms_Å": {"O": [2.02, 2.06, 2.09, 2.19, 2.26, 2.33]}, "guest_off_its_site_Å": 0.18, "largest_move_of_a_host_atom_Å": 0.33, "the_cell's_moment_μB": 1, "moment_on_the_guest_μB": 0.48, "highest_filled_orbital": {"eV": 2.34, "percent_on_the_guest": 52}, "lowest_empty_orbital": {"eV": 2.78, "percent_on_the_guest": 55}}, "-2": {"nearest_atoms_Å": {"O": [2.07, 2.08, 2.08, 2.52, 2.52, 2.52]}, "guest_off_its_site_Å": 0.52, "largest_move_of_a_host_atom_Å": 0.39, "the_cell's_moment_μB": 0, "highest_filled_orbital": {"eV": 2.75, "percent_on_the_guest": 64}, "lowest_empty_orbital": {"eV": 8.11, "percent_on_the_guest": 8}}}}, "HSE06": {"moments_and_shares": "Hirshfeld's and Voronoi's, in our DFT code", "nearest_atoms_of_the_replaced_atom_Å": {"O": [1.86, 1.86, 1.86, 1.97, 1.97, 1.97]}, "by_charge": {"+2": {"nearest_atoms_Å": {"O": [1.95, 1.95, 1.96, 1.97, 1.97, 1.97]}, "guest_off_its_site_Å": 0.08, "largest_move_of_a_host_atom_Å": 0.16, "the_cell's_moment_μB": 0, "highest_filled_orbital": {"eV": -0.23, "percent_on_the_guest": 0}, "lowest_empty_orbital": {"eV": 2.08, "percent_on_the_guest": 33}}, "+1": {"nearest_atoms_Å": {"O": [1.94, 1.98, 1.99, 2.04, 2.05, 2.11]}, "guest_off_its_site_Å": 0.03, "largest_move_of_a_host_atom_Å": 0.19, "the_cell's_moment_μB": 1, "moment_on_the_guest_μB": 0.34, "highest_filled_orbital": {"eV": 0.69, "percent_on_the_guest": 25}, "lowest_empty_orbital": {"eV": 2.39, "percent_on_the_guest": 36}}, "0": {"nearest_atoms_Å": {"O": [2.03, 2.03, 2.03, 2.12, 2.12, 2.12]}, "guest_off_its_site_Å": 0.04, "largest_move_of_a_host_atom_Å": 0.2, "the_cell's_moment_μB": 2, "moment_on_the_guest_μB": 0.84, "highest_filled_orbital": {"eV": 0.97, "percent_on_the_guest": 27}, "lowest_empty_orbital": {"eV": 3.5, "percent_on_the_guest": 43}}, "-1": {"nearest_atoms_Å": {"O": [2.01, 2.05, 2.11, 2.18, 2.25, 2.31]}, "guest_off_its_site_Å": 0.17, "largest_move_of_a_host_atom_Å": 0.34, "the_cell's_moment_μB": 1, "moment_on_the_guest_μB": 0.53, "highest_filled_orbital": {"eV": 2.12, "percent_on_the_guest": 38}, "lowest_empty_orbital": {"eV": 4.1, "percent_on_the_guest": 53}}, "-2": {"nearest_atoms_Å": {"O": [2.06, 2.07, 2.07, 2.51, 2.52, 2.52]}, "guest_off_its_site_Å": 0.52, "largest_move_of_a_host_atom_Å": 0.38, "the_cell's_moment_μB": 0, "highest_filled_orbital": {"eV": 2.57, "percent_on_the_guest": 53}, "lowest_empty_orbital": {"eV": 9.12, "percent_on_the_guest": 4}}}}, "DD-RSH-CAM": {"moments_and_shares": "Hirshfeld's and Voronoi's, in our DFT code", "nearest_atoms_of_the_replaced_atom_Å": {"O": [1.86, 1.86, 1.86, 1.97, 1.97, 1.97]}, "by_charge": {"+2": {"nearest_atoms_Å": {"O": [1.95, 1.95, 1.95, 1.95, 1.96, 1.96]}, "guest_off_its_site_Å": 0.1, "largest_move_of_a_host_atom_Å": 0.17, "the_cell's_moment_μB": 0, "highest_filled_orbital": {"eV": -0.25, "percent_on_the_guest": 0}, "lowest_empty_orbital": {"eV": 4.03, "percent_on_the_guest": 34}}, "+1": {"nearest_atoms_Å": {"O": [1.93, 1.96, 1.98, 2.02, 2.05, 2.09]}, "guest_off_its_site_Å": 0.04, "largest_move_of_a_host_atom_Å": 0.18, "the_cell's_moment_μB": 1, "moment_on_the_guest_μB": 0.34, "highest_filled_orbital": {"eV": 0.48, "percent_on_the_guest": 21}, "lowest_empty_orbital": {"eV": 4.32, "percent_on_the_guest": 39}}, "0": {"nearest_atoms_Å": {"O": [2.03, 2.03, 2.03, 2.11, 2.11, 2.11]}, "guest_off_its_site_Å": 0.03, "largest_move_of_a_host_atom_Å": 0.19, "the_cell's_moment_μB": 2, "moment_on_the_guest_μB": 0.91, "highest_filled_orbital": {"eV": 0.63, "percent_on_the_guest": 21}, "lowest_empty_orbital": {"eV": 5.72, "percent_on_the_guest": 46}}, "-1": {"nearest_atoms_Å": {"O": [2.01, 2.06, 2.12, 2.17, 2.23, 2.31]}, "guest_off_its_site_Å": 0.16, "largest_move_of_a_host_atom_Å": 0.34, "the_cell's_moment_μB": 1, "moment_on_the_guest_μB": 0.6, "highest_filled_orbital": {"eV": 1.92, "percent_on_the_guest": 33}, "lowest_empty_orbital": {"eV": 6.49, "percent_on_the_guest": 59}}, "-2": {"nearest_atoms_Å": {"O": [2.07, 2.07, 2.08, 2.5, 2.51, 2.51]}, "guest_off_its_site_Å": 0.5, "largest_move_of_a_host_atom_Å": 0.38, "the_cell's_moment_μB": 0, "highest_filled_orbital": {"eV": 2.42, "percent_on_the_guest": 49}, "lowest_empty_orbital": {"eV": 11.08, "percent_on_the_guest": 4}}}}}, "structure": {"host": {"relaxed_in": "r²SCAN", "relaxed_by": "our DFT code", "cell": {"a": 4.759, "c": 12.996}, "sites": [["Al", "12c", 0, 0, 0.1481], ["O", "18e", 0.3064, 0, 0.25]], "starting_structure": "a measured one from the Crystallography Open Database"}, "defect_in_r²SCAN": {"supercell_vectors_Å": [[-4.759, -8.244, 0.0], [-9.519, 0.0, 0.0], [-4.759, -2.748, -8.664]], "the_16_nearest_atoms_from_the_guest_by_charge_Å": {"+2": [["O", -1.75, 0.1, -0.91], ["O", 0.97, 1.47, -0.91], ["O", 0.79, -1.58, -0.9], ["O", 1.5, 0.06, 1.33], ["O", -0.71, -1.33, 1.33], ["O", -0.8, 1.28, 1.33], ["Al", 0.0, 0.0, 2.73], ["Al", -2.46, 1.41, 0.41], ["Al", 2.45, 1.43, 0.41], ["Al", 0.01, -2.83, 0.41], ["O", 3.09, 0.12, -0.9], ["O", -1.44, -2.74, -0.9], ["O", -1.65, 2.62, -0.9], ["Al", -0.03, 2.79, -1.78], ["Al", -2.4, -1.42, -1.78], ["Al", 2.43, -1.37, -1.78]], "+1": [["O", 0.79, -1.57, -0.87], ["O", -0.78, 1.28, 1.34], ["O", 1.01, 1.51, -0.88], ["O", -1.84, 0.12, -0.89], ["O", -0.71, -1.35, 1.41], ["O", 1.55, 0.06, 1.44], ["Al", 0.02, -0.01, 2.71], ["Al", 0.01, -2.8, 0.47], ["Al", 2.43, 1.41, 0.47], ["Al", -2.45, 1.4, 0.44], ["O", -1.45, -2.73, -0.85], ["O", 3.1, 0.12, -0.85], ["O", -1.65, 2.63, -0.86], ["Al", 2.43, -1.36, -1.73], ["Al", -0.02, 2.79, -1.72], ["Al", -2.41, -1.4, -1.72]], "0": [["O", 1.03, 1.55, -0.82], ["O", -1.86, 0.12, -0.83], ["O", 0.82, -1.67, -0.82], ["O", 1.54, 0.06, 1.49], ["O", -0.73, -1.36, 1.49], ["O", -0.82, 1.32, 1.5], ["Al", 0.0, 0.0, 2.72], ["Al", 0.01, -2.78, 0.54], ["Al", 2.4, 1.4, 0.54], ["Al", -2.41, 1.38, 0.54], ["O", -1.45, -2.74, -0.78], ["O", 3.1, 0.12, -0.78], ["O", -1.65, 2.63, -0.78], ["Al", 2.42, -1.38, -1.64], ["Al", -0.01, 2.79, -1.64], ["Al", -2.41, -1.4, -1.64]], "-1": [["O", 0.85, -1.69, -0.72], ["O", 1.09, 1.59, -0.71], ["O", -1.96, 0.11, -0.71], ["O", -0.79, 1.3, 1.58], ["O", -0.71, -1.39, 1.64], ["O", 1.61, 0.05, 1.68], ["Al", 0.03, -0.02, 2.76], ["Al", -2.39, 1.35, 0.65], ["Al", 2.38, 1.36, 0.68], ["Al", 0.02, -2.75, 0.67], ["Al", 0.01, 2.77, -1.52], ["O", -1.64, 2.62, -0.66], ["O", -1.44, -2.74, -0.66], ["Al", -2.41, -1.4, -1.52], ["Al", 2.43, -1.38, -1.52], ["O", 3.12, 0.1, -0.66]], "-2": [["O", 1.13, 1.71, -0.35], ["O", -2.04, 0.12, -0.35], ["O", 0.91, -1.83, -0.35], ["O", -0.82, 1.33, 1.98], ["O", 1.57, 0.04, 1.98], ["O", -0.75, -1.38, 1.98], ["Al", -2.34, 1.34, 1.02], ["Al", 2.34, 1.36, 1.02], ["Al", 0.01, -2.7, 1.02], ["O", 1.65, -0.11, -2.45], ["O", -0.73, 1.48, -2.45], ["O", -0.92, -1.38, -2.45], ["Al", 0.0, 0.0, 3.01], ["Al", 0.0, 2.79, -1.16], ["Al", 2.42, -1.39, -1.16], ["Al", -2.41, -1.4, -1.16]]}}}, "notes": {"on all the methods": ["Charges from +2 to −4 were calculated, in a supercell of 80 atoms whose images lie 9.5 Å apart. There, at one mean-value k-point, away from Γ, VASP relaxed 72 defect structures with PBEsol, and then, with r²SCAN, the best at each charge that the defect held. A relaxation stops, often at its first step in the second functional, once it is predicted to gain under 4 meV more in the first or 8 meV in the second (16 after its first step), and that gain is counted. One that runs out of steps may have up to 50 meV left. The size correction (after Kumagai and Oba) uses a static permittivity of 9.4 to 11.4 by axis. Of the structures in PBEsol, 28 began from random distortions, at charges of +2, +1, 0, −1 and −2, and one of these came to no usable end. Where PBEsol left other forms near the best there, the lowest few were relaxed in r²SCAN too. Last, four in PBEsol began from the best structure of a nearby charge. That stage found no clearly lower state that is counted. After all that, one more structure was supplied, since other runs of ours suggested a lower state or a further stable charge. At −4 there was one from a separate search of ours for the same defect, in r²SCAN and HSE06, whose moves of the atoms were copied from a wider supercell. That one was relaxed in r²SCAN in the first supercell and, if it was sound there, in the larger one, which decides. That lowered r²SCAN's own state by 1.30 eV at −4. No such find was supplied at other charges, whose changes in the larger supercell stay as they were.", "Only the nearest neighbours are listed, so longer bonds may be left out.", "Every value leaves out spin–orbit coupling, which in r²SCAN hardly changes the host's gap.", "The host was relaxed with its symmetry kept. On a coarser k-mesh that both codes took, VASP's gap with the supercell's PAW files differs from our DFT code's in HSE06 by −0.025 eV (−0.3%), and in DD-RSH-CAM by −0.117 eV (−1.2%). The conduction-band bottom is set by our DFT code's gap, so depths below it from VASP's cells would change by as much against VASP's own.", "DD-RSH-CAM's share of exact exchange comes from the electronic permittivity in r²SCAN, and wasn't made self-consistent. Fitted to the screening in the random-phase approximation on r²SCAN's bands, its inverse range is 1.56 Å⁻¹.", "The search can still miss a lower structure. In 91 settled defects of a random sample, twelve further random starting structures at each charge that they held lowered the least energy at some Fermi level by over 0.1 eV in 11, in r²SCAN's first supercell. The median of those falls was 0.4 eV (17% of the gap), and the largest 1.9 eV. Counting unstable charges too, 27 of 424 states fell by over 0.1 eV. This record's values include no such further random structures.", "To scale any error here, 0.1 eV is 1.2% of this crystal's gap in HSE06. The tests and other runs of ours that the methods' notes cite mostly used earlier builds of the programs."], "on r²SCAN": ["Aligned by the mean electrostatic potential, HSE06's valence-band top lies 0.88 eV below r²SCAN's, and its conduction-band bottom 0.07 eV above r²SCAN's, whose gap is 7.15 eV with the supercell's settings. Unless it is said below, a deep level stays put while those edges move, so its depth changes by that edge's shift.", "With r²SCAN, VASP also relaxed the states that are stable or nearly so in a larger supercell, of 190 atoms whose images lie 12.7 Å apart, and corrected them likewise. That changed their energies by −0.08 eV at +2, −0.02 eV at +1, −0.05 eV at 0, −0.11 eV at −1, −0.29 eV at −2 and −0.36 eV at −4. The results include those changes, while the structures and the relaxation that follows a capture are the first cell's. Any other charge takes the change of the nearest one that was repeated. Counting from the valence-band top, the first cell alone gave (+2/+1) at 1.12 eV; (+1/0) at 1.81 eV; (0/−1) at 3.36 eV; (−1/−2) at 4.23 eV. A still larger cell might move (−1/−2) and the formation energy by up to as much again, either way.", "At a charge of −2, it has 6 O at 2.07 to 2.52 Å, where Al had 6 O at 1.86 to 1.97 Å, and lies 0.5 Å off the site. At a charge of −1, with one unpaired electron and 50% of the atoms' spin on one Ag, it has 6 O at 2.02 to 2.33 Å, where Al had 6 O at 1.86 to 1.97 Å. At a charge of 0, with two unpaired electrons and 40% of the atoms' spin on one Ag, it has 6 O at 2.04 to 2.16 Å, where Al had 6 O at 1.86 to 1.97 Å. At a charge of +1, with one unpaired electron and 69% of the atoms' spin on one Ag and two O, it has 6 O at 1.96 to 2.12 Å, where Al had 6 O at 1.86 to 1.97 Å. At a charge of +2, it has 6 O at 1.98 to 2.02 Å, where Al had 6 O at 1.86 to 1.97 Å.", "At a charge of −1 the defect can capture an electron from the conduction-band bottom, which frees 4.06 eV. The atoms then move, by 3.7 amu^½ Å in mass-weighted distance, and give 1.37 eV to phonons, so the emission peaks at 2.69 eV. Of that relaxation, 0.45 eV is the correction for the cell's size, mostly for the ions' polarisation beyond it. The motion and its forces are only those within the cell. By the forces that set off that motion, the phonons' mean energy is 76 meV, and so the Huang–Rhys factor is 18. That makes the band 0.76 eV wide at half its height in the cold, and 0.80 eV at 300 K. The two states' parabolas cross 1.3 eV up, which is the classical barrier to capture without light. Any error in HSE06's gap passes into these energies. Stiff modes rule the phonons' mean energy, so the Huang–Rhys factor is a lower bound. This isn't the light of a transition within Ag's own d or f shells, which wasn't calculated. In our tests of an earlier version of this method in GaN, emission peaks were 0.15 to 0.9 eV too low, or 4 to 26% of its gap.", "At a charge of +2 at least one starting structure didn't settle, or moved atoms too far out for this cell, and is left out. Where Ag has a partly filled d or f shell, its levels are less sure, since r²SCAN misplaces such a shell.", "With the Fermi level at the valence-band top, the formation energy is 28.08 eV at a charge of −4. By these runs that charge is never stable, and in a larger cell the defect may not keep it.", "O₂ is taken as no richer than at 1000 K and 1 bar, and all else is at 0 K. With the Fermi level less than 2.76 eV below the conduction-band bottom its energy is below zero, so it would form until it had pushed the Fermi level back.", "HSE06 often makes so wide a gap too narrow, by a few tenths of an eV or, in the widest, by over 2 eV, so levels may lie further from one edge or both than is given, and one just inside the true gap may be missed. The edges' error also passes into the formation energies of charged states, and of those with a shallow or localised carrier.", "The chemical potentials rest on energies at 0 K in r²SCAN, by our DFT code, of the elements, the host and any competing phases, each relaxed within its symmetry and searched for lower magnetic states in small cells. Those phases were picked from lists of known and predicted crystals by earlier calculations and learned potentials' estimates, so one may have been missed. Unmeasured cells that seem to be only the host with a little of the guest weren't counted."], "on HSE06": ["Our DFT code then relaxed the perfect cell and seven of the defect's structures in HSE06, on the same lattice. The perfect cell's atoms hardly moved. The valence-band top and the gap of 8.12 eV are HSE06's by our DFT code for the crystal's own cell, whose atoms were relaxed likewise, but on a k-mesh and with its symmetry kept. That widened the gap by 0.01 eV.", "At each structure's end our DFT code searched for a lower electronic state, with the net spin free. The atoms were held in that search, so it can miss a state that is lower only once they have moved. For the states that count it found none more than 0.03 eV lower.", "Last, this hybrid relaxed the defect straight from each supplied structure. At −4 that gave the state that counts, whose gain on relaxing is from there.", "With r²SCAN, VASP also relaxed the states that are stable or nearly so in a larger supercell, of 190 atoms whose images lie 12.7 Å apart, and corrected them likewise. That changed their energies by −0.08 eV at +2, −0.02 eV at +1, −0.05 eV at 0, −0.11 eV at −1, −0.29 eV at −2 and −0.36 eV at −4. HSE06 wasn't run in that cell, and its energies at those charges are given the same changes. A still larger cell might move a level by up to as much again, either way. Any other charge takes the change of the nearest one that was repeated.", "As the Fermi level rises through the gap, the defect's charge goes from +2 to +1, then 0, then −1, then −2. (+2/+1) lies 0.81 eV above the valence-band top and 7.31 eV below the conduction-band bottom. (+1/0) lies 1.39 eV above the valence-band top and 6.73 eV below the conduction-band bottom. (0/−1) lies 2.90 eV above the valence-band top and 5.22 eV below the conduction-band bottom. (−1/−2) lies 3.72 eV above the valence-band top and 4.40 eV below the conduction-band bottom.", "Counting from the valence-band top, the study from r²SCAN's energies, in HSE06's gap of 8.11 eV on r²SCAN's structure, has (+2/+1) at 1.17 eV; (+1/0) at 1.78 eV; (0/−1) at 3.29 eV; (−1/−2) at 4.05 eV.", "At a charge of −2, it has 5 O at 2.06 to 2.52 Å, where Al had 6 O at 1.86 to 1.97 Å (of which 1 O is now 2.52 Å away), and lies 0.5 Å off the site. At a charge of −1, with one unpaired electron and 53% of the atoms' spin on one Ag, it has 6 O at 2.01 to 2.31 Å, where Al had 6 O at 1.86 to 1.97 Å. At a charge of 0, with two unpaired electrons and 42% of the atoms' spin on one Ag, it has 6 O at 2.03 to 2.12 Å, where Al had 6 O at 1.86 to 1.97 Å. At a charge of +1, with one unpaired electron and 73% of the atoms' spin on one Ag and two O, it has 6 O at 1.94 to 2.11 Å, where Al had 6 O at 1.86 to 1.97 Å. At a charge of +2, it has 6 O at 1.96 Å, where Al had 6 O at 1.86 to 1.97 Å.", "The defect's own relaxation in HSE06 gained 0.07 eV at +2, 0.04 eV at +1, 0.02 eV at 0, 0.01 eV at −1, 0.01 eV at −2 and 0.66 eV at −4.", "At a charge of −1 the defect can capture an electron from the conduction-band bottom, which frees 4.40 eV. The atoms then move, by 3.7 amu^½ Å in mass-weighted distance, and give 1.48 eV to phonons, so the emission peaks at 2.92 eV. Of that relaxation, 0.46 eV is the correction for the cell's size, mostly for the ions' polarisation beyond it. The motion and its forces are only those within the cell. By the forces that set off that motion, the phonons' mean energy is 78 meV, and so the Huang–Rhys factor is 19. That makes the band 0.80 eV wide at half its height in the cold, and 0.84 eV at 300 K. The two states' parabolas cross 1.4 eV up, which is the classical barrier to capture without light. Any error in HSE06's gap passes into these energies. Stiff modes rule the phonons' mean energy, so the Huang–Rhys factor is a lower bound. This isn't the light of a transition within Ag's own d or f shells, which wasn't calculated. This hybrid's light, as it's calculated here, wasn't checked against measurement.", "At a charge of +2 at least one starting structure didn't settle, or moved atoms too far out for this cell, and is left out. Where Ag has a partly filled d or f shell, its levels are less sure, since its starting structures and spins come mostly from semilocal functionals, and a hybrid too can misplace such a shell.", "HSE06 often makes so wide a gap too narrow, by a few tenths of an eV or, in the widest, by over 2 eV, so levels may lie further from one edge or both than is given, and one just inside the true gap may be missed."], "on DD-RSH-CAM": ["Our DFT code then relaxed the perfect cell and seven of the defect's structures in DD-RSH-CAM, on the same lattice. The perfect cell's atoms hardly moved. The valence-band top and the gap of 9.99 eV are DD-RSH-CAM's by our DFT code for the crystal's own cell, whose atoms were relaxed likewise, but on a k-mesh and with its symmetry kept. That widened the gap by 0.01 eV. DD-RSH-CAM's share of exact exchange falls from 100% at short range to 32% at long range, which is the inverse of the crystal's electronic permittivity, and is half way between at 0.3 Å.", "At each structure's end our DFT code searched for a lower electronic state, with the net spin free. The atoms were held in that search, so it can miss a state that is lower only once they have moved. For the states that count it found none more than 0.03 eV lower.", "Last, this hybrid relaxed the defect straight from each supplied structure. At −4 that gave the state that counts, whose gain on relaxing is from there.", "With r²SCAN, VASP also relaxed the states that are stable or nearly so in a larger supercell, of 190 atoms whose images lie 12.7 Å apart, and corrected them likewise. That changed their energies by −0.08 eV at +2, −0.02 eV at +1, −0.05 eV at 0, −0.11 eV at −1, −0.29 eV at −2 and −0.36 eV at −4. DD-RSH-CAM wasn't run in that cell, and its energies at those charges are given the same changes. A still larger cell might move a level by up to as much again, either way. Any other charge takes the change of the nearest one that was repeated.", "As the Fermi level rises through the gap, the defect's charge goes from +2 to +1, then 0, then −1, then −2. (+2/+1) lies 1.62 eV above the valence-band top and 8.37 eV below the conduction-band bottom. (+1/0) lies 2.05 eV above the valence-band top and 7.94 eV below the conduction-band bottom. (0/−1) lies 3.85 eV above the valence-band top and 6.14 eV below the conduction-band bottom. (−1/−2) lies 4.82 eV above the valence-band top and 5.17 eV below the conduction-band bottom.", "Counting from the valence-band top, the study from r²SCAN's energies, in HSE06's gap of 8.1 eV, has (+2/+1) at 1.17 eV; (+1/0) at 1.78 eV; (0/−1) at 3.29 eV; (−1/−2) at 4.05 eV. That puts (+2/+1) 6.94 eV, (+1/0) 6.33 eV, (0/−1) 4.82 eV and (−1/−2) 4.06 eV below HSE06's conduction-band bottom.", "At a charge of −2, it has 6 O at 2.07 to 2.51 Å, where Al had 6 O at 1.86 to 1.97 Å, and lies 0.5 Å off the site. At a charge of −1, with one unpaired electron and 59% of the atoms' spin on one Ag, it has 6 O at 2.01 to 2.31 Å, where Al had 6 O at 1.86 to 1.97 Å. At a charge of 0, with two unpaired electrons and 45% of the atoms' spin on one Ag, it has 6 O at 2.03 to 2.11 Å, where Al had 6 O at 1.86 to 1.97 Å. At a charge of +1, with one unpaired electron and 73% of the atoms' spin on one Ag and two O, it has 6 O at 1.93 to 2.09 Å, where Al had 6 O at 1.86 to 1.97 Å. At a charge of +2, it has 6 O at 1.95 Å, where Al had 6 O at 1.86 to 1.97 Å.", "At a charge of −4 it can rearrange, but the best such structure that was found misses being stable by 0.15 eV where it comes nearest: it has 4 O at 2.20 to 2.64 Å and 3 Al at 2.41 to 2.65 Å, where Al had 6 O at 1.86 to 1.97 Å and 1 Al at 2.79 Å (of which 2 O are now 2.76 to 3.02 Å away), and lies 0.9 Å off the site, and one O atom has moved 1.9 Å away from the defect's site.", "The defect's own relaxation in DD-RSH-CAM gained 0.19 eV at +2, 0.09 eV at +1, 0.06 eV at 0, 0.03 eV at −1, 0.02 eV at −2 and 0.66 eV at −4.", "At a charge of −1 the defect can capture an electron from the conduction-band bottom, which frees 5.17 eV. The atoms then move, by 3.7 amu^½ Å in mass-weighted distance, and give 1.54 eV to phonons, so the emission peaks at 3.62 eV. Of that relaxation, 0.47 eV is the correction for the cell's size, mostly for the ions' polarisation beyond it. The motion and its forces are only those within the cell. By the forces that set off that motion, the phonons' mean energy is 79 meV, and so the Huang–Rhys factor is 20. That makes the band 0.82 eV wide at half its height in the cold, and 0.86 eV at 300 K. The two states' parabolas cross 2.1 eV up, which is the classical barrier to capture without light. Any error in DD-RSH-CAM's gap passes into these energies. Stiff modes rule the phonons' mean energy, so the Huang–Rhys factor is a lower bound. This isn't the light of a transition within Ag's own d or f shells, which wasn't calculated. This hybrid's light, as it's calculated here, wasn't checked against measurement.", "At a charge of +2 at least one starting structure didn't settle, or moved atoms too far out for this cell, and is left out. Where Ag has a partly filled d or f shell, its levels are less sure, since its starting structures and spins come mostly from semilocal functionals, and a hybrid too can misplace such a shell.", "In our tests on oxides of Zn, Cd or main-group metals, DD-RSH-CAM's gap was usually wider than the measured one, in nine of them by 0.7 eV on average. So this gap may be too wide, and levels may lie nearer one edge or both than is given."]}, "run_times": ["HSE06 single point, with a search for lower states, in our DFT code (80 atoms): 145 s on 8 vCPUs (AMD EPYC).", "HSE06 relaxation, with a search for lower states, in our DFT code, 2 runs (80 atoms): 60 to 540 s each on 8 vCPUs (AMD EPYC).", "HSE06 band edges of the host in our DFT code (10 atoms): 10 s on 16 vCPUs (AMD EPYC).", "HSE06 relaxation of the host's own cell in our DFT code (10 atoms): 27 s on 8 vCPUs (Intel Xeon).", "HSE06 band edges of the host in our DFT code (10 atoms): 23 s on 8 vCPUs (AMD EPYC).", "HSE06 relaxation, with a search for lower states, in our DFT code, 5 runs (80 atoms): 13 to 32 s each on one H200.", "DD-RSH-CAM single point, with a search for lower states, in our DFT code (80 atoms): 190 s on 8 vCPUs (AMD EPYC).", "DD-RSH-CAM relaxation, with a search for lower states, in our DFT code, 3 runs (80 atoms): 142 to 847 s each on 8 vCPUs (AMD EPYC).", "DD-RSH-CAM band edges of the host in our DFT code (10 atoms): 16 s on 16 vCPUs (AMD EPYC).", "DD-RSH-CAM relaxation of the host's own cell in our DFT code (10 atoms): 128 s on 8 vCPUs (Intel Xeon).", "DD-RSH-CAM band edges of the host in our DFT code (10 atoms): 110 s on 8 vCPUs (Intel Xeon).", "DD-RSH-CAM relaxation, with a search for lower states, in our DFT code, 5 runs (80 atoms): 13 to 67 s each on one H200.", "HSE06 relaxation, with a search for lower states, in our DFT code (80 atoms): 14 s on one H100.", "HSE06 single point, with a search for lower states, in our DFT code (80 atoms): 13 s on one H200.", "DD-RSH-CAM relaxation, with a search for lower states, in our DFT code (80 atoms): 22 s on one H100.", "DD-RSH-CAM single point, with a search for lower states, in our DFT code (80 atoms): 19 s on one H200.", "HSE06 single point of a reference in our DFT code, 2 runs (1 atoms): 11 to 16 s each on 8 vCPUs (AMD EPYC).", "r²SCAN single point, with a search for lower states, in our DFT code, 6 runs (80 atoms): 42 to 84 s each on 8 vCPUs (AMD EPYC, Intel Xeon).", "r²SCAN single point of a reference in our DFT code, 2 runs (1 atoms): 3 to 4 s each on 8 vCPUs (AMD EPYC).", "G₀W₀ of the host in our DFT code (10 atoms): 29 s on 16 vCPUs (Intel Xeon).", "G₀W₀ of a doped supercell in our DFT code, 2 runs (80 atoms): 51 to 55 s each on 16 vCPUs (AMD EPYC)."]}